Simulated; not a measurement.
{"formula": "Th4AmO10", "space_group": "I4/mmm", "property": "band gap", "method": {"name": "HSE06, without phonons or spin–orbit coupling", "program": "our DFT code", "known_error": "In our tests on four magnetic dioxides of actinides, HSE06 missed the measured gap by 0.3 eV on average."}, "notes": ["The least direct gap is taken within one spin.", "With americium this gap may depend on the code: in our one test, of its diiodide, VASP's was 0.4 eV narrower than our DFT code's.", "HSE06 with spin–orbit coupling isn't set up here for magnets.", "Spin–orbit coupling, which is left out, splits a partly filled f shell, and may change this gap markedly.", "Coordinates of k are in the reciprocal axes of the conventional cell.", "The remaining notes are on the crystal's structure and ground state.", "Nearly all the compounds of Am from which the hull is built are copies of like elements' compounds, so a missing competing phase is likelier than usual.", "A partly filled 5f shell has several states in r²SCAN, and a calculation can end in one that is up to 0.1 eV per atom above the lowest, with another gap and another ranking of the magnetic orders. In our tests against measurement, r²SCAN bound trivalent americium too weakly, by about 0.8 eV for each Am atom, and tetravalent by 0.4. So it can make americium divalent where it really isn't.", "r²SCAN can give a metal moments that are too large, or that the real one lacks, and can choose the wrong order."], "caution": "Some of these results are doubtful; see the notes after them.", "structure": {"cell": {"a": 3.929, "c": 27.869}, "sites": [["Th", "4e", 0, 0, 0.1995], ["Th", "4e", 0, 0, 0.4016], ["Am", "2a", 0, 0, 0], ["O", "4d", 0, 0.5, 0.25], ["O", "8g", 0, 0.5, 0.0482], ["O", "8g", 0, 0.5, 0.149]], "relaxed_in": "r²SCAN", "starting_structure": "a guess, made by putting other elements into another crystal's structure, with its cell estimated from like compounds, by learned potentials and a fit to DFT's volumes"}, "values": {"band_gap_eV": 1.63, "gap_type": "indirect", "valence_top_at": "zone-boundary point k = (0, 0, 1)", "conduction_bottom_at": "zone-boundary point k = (0.5, 0.5, 0)", "least_direct_gap_eV": 2.22, "least_direct_gap_at": "zone-boundary point k = (0, 0, 1)", "band_gap_with_spin_orbit_eV": null}, "ground_state": {"method": "r²SCAN", "program": "our DFT code", "energy_above_hull_meV_per_atom": 21, "band_gap_eV": 0.0, "band_gap_with_spin_orbit_eV": 0.0, "magnetic_order": "ferromagnetic", "kind_of_order_is_decided_in_this_method": false}, "notes_on_the_results": {"notes": ["Both edges belong to the majority spin.", "HSE06's state is the lower of two that were found with the d or f orbitals filled differently, by 27 meV per atom.", "The structure was relaxed as a metal's, since r²SCAN leaves it no gap.", "The remaining notes are on the crystal's structure and ground state.", "The ground state's moments on americium are the spins alone, without the orbital moments that spin–orbit coupling brings. The real moments on americium, and their order, may be quite different, or they may vanish.", "The magnetic order is undecided, since the lowest states are too close to rank with confidence.", "The ground state's Fermi level lies about 0.5 eV below a gap of about 0.4 eV, with 1 hole between them for every 15 atoms. r²SCAN puts the filled 5f levels of americium too high and the empty ones too low, which can close a gap, and then makes its magnetic order unreliable. Such salts are usually insulators, so the real crystal may well have a gap.", "Spin–orbit coupling takes the ground state's density of states at the Fermi level from 0.11 to 0.14 per eV per atom."]}, "run_times": {"this_property": ["Our DFT code, HSE06 single point with band energies, 2 runs (15 atoms, 81 k-points, bands at 5 k-points, spin-polarised): 6.9 to 9.2 min each on 16 vCPUs (Intel Xeon).", "Our DFT code, PBEsol+U single point, 4 runs (15 atoms, 25 k-points, spin-polarised): 17 to 33 s each on 4 vCPUs (Intel Xeon), summing to 92 s.", "Our DFT code, PBEsol+U search for the lowest filling of the orbitals (15 atoms, 25 k-points, spin-polarised, light settings): 2.3 min on 4 vCPUs (Intel Xeon).", "Together these used 4.5 vCPU-hours."]}}